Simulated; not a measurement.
{"formula": "BaGaSbO5", "space_group": "C2/c", "property": "infrared spectrum", "method": {"name": "r²SCAN, from the harmonic vibrations at Γ and the Born charges", "program": "dft", "known_error": "In our tests of r²SCAN on 200 measured infrared and Raman lines of 41 crystals, half of the frequencies were within 1.6% and nine in ten within 7%, soft ones worst, but no intensity was compared with a measurement."}, "notes": ["By symmetry, the optical modes are 9Ag + 12Bg, seen in Raman spectra alone; and 11Au + 13Bu, seen in infrared spectra alone.", "Only a few kinds of bond are examined in naming a mode's motion, so it may also stretch others.", "The lines are at their harmonic, transverse frequencies. Stability away from Γ wasn't calculated. Intensities are areas, averaged over directions and for a mole of the formula as it's written. A relative one has the largest as 100, and is null where symmetry forbids the line. Brackets give the direction of the field that is absorbed. Only the main shares of the kinetic energy are given.", "The values leave out spin–orbit coupling.", "The remaining notes are on the crystal's structure and ground state.", "The gap in r²SCAN is typically 20 to 30% too narrow, by our tests."], "caution": "Some of these results are doubtful; see the notes after them.", "values": {"infrared_active_lines": 24, "strongest_line_cm-1": 627, "its_intensity_km_per_mol": 703, "total_intensity_km_per_mol": 5652, "highest_polar_longitudinal_frequency_cm-1": 815, "lines": [{"frequency_cm-1": 7, "symmetry": "Bg", "relative_intensity": null, "raman_active": true, "kinetic_energy": "Ba 52%, O 32%, Ga 17%"}, {"frequency_cm-1": 59, "symmetry": "Bu (⊥ b)", "relative_intensity": 7, "raman_active": false, "kinetic_energy": "Ba 60%, Sb 24%"}, {"frequency_cm-1": 76, "symmetry": "Bg", "relative_intensity": null, "raman_active": true, "kinetic_energy": "O 49%, Ba 43%"}, {"frequency_cm-1": 120, "symmetry": "Ag", "relative_intensity": null, "raman_active": true, "kinetic_energy": "Ba 78%"}, {"frequency_cm-1": 131, "symmetry": "Bu (⊥ b)", "relative_intensity": 0, "raman_active": false, "kinetic_energy": "Ba 50%, Sb 19%, Ga 19%"}, {"frequency_cm-1": 134, "symmetry": "Bg", "relative_intensity": null, "raman_active": true, "kinetic_energy": "Ba 80%"}, {"frequency_cm-1": 144, "symmetry": "Au (∥ b)", "relative_intensity": 0, "raman_active": false, "kinetic_energy": "Sb 41%, Ba 35%, Ga 17%"}, {"frequency_cm-1": 166, "symmetry": "Bu (⊥ b)", "relative_intensity": 5, "raman_active": false, "kinetic_energy": "Sb 51%, O 24%, Ga 21%"}, {"frequency_cm-1": 193, "symmetry": "Au (∥ b)", "relative_intensity": 4, "raman_active": false, "kinetic_energy": "Sb 45%, O 29%, Ba 24%"}, {"frequency_cm-1": 202, "symmetry": "Bu (⊥ b)", "relative_intensity": 16, "raman_active": false, "kinetic_energy": "Ga 39%, O 34%, Sb 26%"}, {"frequency_cm-1": 203, "symmetry": "Bg", "relative_intensity": null, "raman_active": true, "kinetic_energy": "Ga 64%, O 19%, Ba 17%"}, {"frequency_cm-1": 206, "symmetry": "Ag", "relative_intensity": null, "raman_active": true, "kinetic_energy": "Ga 59%, O 25%, Ba 16%"}, {"frequency_cm-1": 227, "symmetry": "Bu (⊥ b)", "relative_intensity": 6, "raman_active": false, "kinetic_energy": "O 39%, Ga 32%, Sb 19%"}, {"frequency_cm-1": 240, "symmetry": "Au (∥ b)", "relative_intensity": 11, "raman_active": false, "kinetic_energy": "O 62%, Sb 28%"}, {"frequency_cm-1": 240, "symmetry": "Bg", "relative_intensity": null, "raman_active": true, "kinetic_energy": "O 74%, Ga 19%"}, {"frequency_cm-1": 246, "symmetry": "Bg", "relative_intensity": null, "raman_active": true, "kinetic_energy": "O 55%, Ga 45%"}, {"frequency_cm-1": 250, "symmetry": "Ag", "relative_intensity": null, "raman_active": true, "kinetic_energy": "O 94%"}, {"frequency_cm-1": 260, "symmetry": "Au (∥ b)", "relative_intensity": 15, "raman_active": false, "kinetic_energy": "Sb 46%, O 29%, Ga 22%"}, {"frequency_cm-1": 272, "symmetry": "Bu (⊥ b)", "relative_intensity": 10, "raman_active": false, "kinetic_energy": "O 75%, Sb 21%"}, {"frequency_cm-1": 285, "symmetry": "Bu (⊥ b)", "relative_intensity": 65, "raman_active": false, "kinetic_energy": "O 72%"}, {"frequency_cm-1": 310, "symmetry": "Ag", "relative_intensity": null, "raman_active": true, "kinetic_energy": "O 97%"}, {"frequency_cm-1": 311, "symmetry": "Bu (⊥ b)", "relative_intensity": 80, "raman_active": false, "kinetic_energy": "O 60%, Sb 34%"}, {"frequency_cm-1": 320, "symmetry": "Au (∥ b)", "relative_intensity": 38, "raman_active": false, "kinetic_energy": "O 46%, Sb 40%"}, {"frequency_cm-1": 351, "symmetry": "Bg", "relative_intensity": null, "raman_active": true, "kinetic_energy": "O 98%"}, {"frequency_cm-1": 368, "symmetry": "Au (∥ b)", "relative_intensity": 38, "raman_active": false, "kinetic_energy": "O 79%"}, {"frequency_cm-1": 368, "symmetry": "Bu (⊥ b)", "relative_intensity": 17, "raman_active": false, "kinetic_energy": "O 81%"}, {"frequency_cm-1": 371, "symmetry": "Ag", "relative_intensity": null, "raman_active": true, "kinetic_energy": "O 81%, Ga 19%"}, {"frequency_cm-1": 382, "symmetry": "Bg", "relative_intensity": null, "raman_active": true, "kinetic_energy": "O 88%"}, {"frequency_cm-1": 407, "symmetry": "Au (∥ b)", "relative_intensity": 2, "raman_active": false, "kinetic_energy": "O 78%, Sb 16%"}, {"frequency_cm-1": 429, "symmetry": "Ag", "relative_intensity": null, "raman_active": true, "kinetic_energy": "O 99%"}, {"frequency_cm-1": 450, "symmetry": "Au (∥ b)", "relative_intensity": 59, "raman_active": false, "kinetic_energy": "O 67%, Sb 33%"}, {"frequency_cm-1": 454, "symmetry": "Bu (⊥ b)", "relative_intensity": 95, "raman_active": false, "kinetic_energy": "O 71%, Ga 17%"}, {"frequency_cm-1": 475, "symmetry": "Bg", "relative_intensity": null, "raman_active": true, "kinetic_energy": "O 92%"}, {"frequency_cm-1": 484, "symmetry": "Au (∥ b)", "relative_intensity": 3, "raman_active": false, "kinetic_energy": "O 95%"}, {"frequency_cm-1": 495, "symmetry": "Ag", "relative_intensity": null, "raman_active": true, "kinetic_energy": "O 99%"}, {"frequency_cm-1": 565, "symmetry": "Bg", "relative_intensity": null, "raman_active": true, "kinetic_energy": "O 95%", "motion": "stretches Ga–O and Sb–O"}, {"frequency_cm-1": 600, "symmetry": "Ag", "relative_intensity": null, "raman_active": true, "kinetic_energy": "O 93%", "motion": "stretches Ga–O"}, {"frequency_cm-1": 600, "symmetry": "Bg", "relative_intensity": null, "raman_active": true, "kinetic_energy": "O 94%", "motion": "stretches Sb–O and Ga–O"}, {"frequency_cm-1": 604, "symmetry": "Bu (⊥ b)", "relative_intensity": 86, "raman_active": false, "kinetic_energy": "O 94%", "motion": "stretches Sb–O and Ga–O"}, {"frequency_cm-1": 627, "symmetry": "Au (∥ b)", "relative_intensity": 100, "raman_active": false, "kinetic_energy": "O 91%", "motion": "stretches Sb–O and Ga–O"}, {"frequency_cm-1": 640, "symmetry": "Bu (⊥ b)", "relative_intensity": 83, "raman_active": false, "kinetic_energy": "O 91%", "motion": "stretches Sb–O and Ga–O"}, {"frequency_cm-1": 725, "symmetry": "Au (∥ b)", "relative_intensity": 5, "raman_active": false, "kinetic_energy": "O 97%", "motion": "stretches Sb–O and Ga–O"}, {"frequency_cm-1": 736, "symmetry": "Ag", "relative_intensity": null, "raman_active": true, "kinetic_energy": "O 100%", "motion": "stretches Sb–O and Ga–O"}, {"frequency_cm-1": 757, "symmetry": "Bu (⊥ b)", "relative_intensity": 58, "raman_active": false, "kinetic_energy": "O 94%", "motion": "stretches Sb–O"}, {"frequency_cm-1": 808, "symmetry": "Bg", "relative_intensity": null, "raman_active": true, "kinetic_energy": "O 98%", "motion": "stretches Sb–O"}]}, "structure": {"cell": {"a": 7.058, "b": 9.5, "c": 7.449, "beta": 113.94}, "sites": [["Ba", "4e", 0, 0.3373, 0.25], ["Ga", "4e", 0, 0.6938, 0.25], ["Sb", "4a", 0, 0, 0], ["O", "4e", 0, 0.0626, 0.25], ["O", "8f", 0.0929, 0.1941, 0.5986], ["O", "8f", 0.2048, 0.4294, 0.9131]], "relaxed_in": "r²SCAN", "starting_structure": "a calculated one from the Alexandria database"}, "ground_state": {"method": "r²SCAN", "program": "dft", "energy_above_hull_meV_per_atom": 37, "magnetic_order": "none"}, "notes_on_the_results": {"notes": ["The second strongest line, at 454 cm⁻¹, is 95% as strong as the strongest, so a small error could make them change places.", "The Born charges, as means over directions and each element's atoms, are 2.69 for Ba, 2.98 for Ga, 4.94 for Sb and −2.12 for O. A line's dipole needn't follow from the mean Born charges, since their principal values run from −3.26 to −1.27 for O.", "The lowest vibration at Γ, at 7 cm⁻¹, is too near zero to tell whether the crystal would distort."]}, "run_times": {"this_property": ["r²SCAN DFPT Γ-point phonons, permittivity and Born charges with their ground state (16 atoms, 84 k-points, further k-points of its own for the field's response): 80 s on 16 vCPUs (Intel Xeon)."]}}